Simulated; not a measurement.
{"what": "The passage of one Zr atom through graphene with a divacancy whose 4 rim atoms are replaced by N and O in turn.", "series": ["Metals through graphene with a divacancy whose 4 rim atoms are replaced by N and O in turn (the metal changes)", "Zr through openings in graphene (the opening changes)"], "method": "Plane-wave PAW DFT in our DFT code, with a smooth cutoff about 540 eV, Gaussian smearing of 0.05 eV, a dipole correction and a search for lower electronic states at each minimum and top. Structures, and every value that names no other method, are from r²SCAN+rVV10 on a shifted 2×2 k-mesh, at its own lattice constant. The values of HSE06+rVV10, rev-vdW-DF2, RPBE are single points at those structures, and not their own minima or saddles. HSE06's rVV10 has our DFT code's own fitted damping. RPBE has no dispersion. Each value under energies includes the change that r²SCAN+rVV10 gave on a shifted 4×4 k-mesh. The periodic cell is neutral, with one guest, and the sheet free-standing, with no substrate, metal film or field. Energies are static, with no zero-point or thermal terms, and with collinear spin and no spin–orbit coupling.", "search": "The learned potential PET-MAD-S 1.6 proposed the structures: it dropped the atom on up to ten spots of each face (or of one, where they're alike) and put it at 16 random places in the sheet, all within 2.5 Å of the defect's middle, and relaxed 14 ways through, of which 1 had its minima relaxed in DFT. The minima and tops given here were then relaxed in r²SCAN+rVV10, with every atom free and the cell fixed, the tops by a climbing elastic band. The atom was also dropped into the widest channel in r²SCAN+rVV10 itself. The path is the lowest over all those hops, which may be joined through copies by symmetry. Hops that looked far lower than the highest weren't climbed. No path was tried on which the atom stays behind in place of one of the sheet's, so a lower route may exist.", "lab_check": "The barriers are unchecked, as we found no measured one for a metal's passage through a known opening. Against related measurements, mostly on supported sheets or bulk crystals, r²SCAN+rVV10 missed two of our marks. Taking a top under the free atom's energy plus 0.3 eV as passable, it gave 4 of 5 reported outcomes (3 of them inferred with DFT's help), but not the only one that was blocked, Au at bilayer silica. For K on graphene it gave a binding 46% (0.46 eV) stronger, and a height just over 7% lower, than those on graphite, against marks of 25% and 7%. It met our marks on 6 bond lengths in graphene's holes (1.2% off on average; 4 are EXAFS fits of N-doped carbon powders) and on adatoms' sites and magnetism (5 of 6 right, but not Co's site).", "known_errors": "The search can miss a lower path or minimum. A second one, with other random starts and twice the effort, moved 5 of 58 random cases' barriers by over 0.1 eV: one down by 0.4 eV (53%), and four up by 8 to 14%. Another learned potential led DFT to a barrier over 0.1 eV lower in 2 of 27 (by 4 to 5%), and to such a deeper minimum in 1 of 28 (by 7% of its binding). Cells about twice as large moved 10 barriers by 0.05 eV on average (1.5% of their mean, but 45% of the smallest), and their binding energies by up to 7%, though the cases that depend most on the k-mesh weren't among them. In 4 cases VASP, on the same structures, differed by up to 0.02 eV in the barrier (at most 8%) and up to 0.13 eV in the binding energy (29% of that one).", "definitions": "A minimum counts if the guest has pulled none of the sheet's atoms from its place and lies within 3.3 Å of the defect's axis, or else only where no other was found. A landing is the lowest such one that an atom dropped from that side relaxed into, which can lie within the sheet, or at which the proposed paths stopped at over 0.5 Å from the middle on that side, if the way from there has the same top. A barrier is the path's top over that landing, so it leaves out the energy to get away again afterwards. The binding energy is the free atom's and the empty sheet's, less that of the deepest minimum that counts, which needn't lie on the path. A height is over the sheet's middle plane, as that lies about the atom. The solid metal is hcp Zr.", "empty_sheet": {"cell": "C66O2N2", "unstrained_lattice_constant_A": 2.455, "faces_are_alike": true, "widest_straight_channel_radius_to_the_nuclei_A": 1.89, "buckling_A": 0.01, "cell_moment_muB": {"r²SCAN+rVV10": 0.0, "HSE06+rVV10": 0.0, "rev-vdW-DF2": 0.0, "RPBE": 0.0}, "work_function_of_the_upper_face_eV": 4.34, "about": "This is the lowest form that was found from starts near the plain cut. One whose atoms have hopped to other sites could be lower.", "largest_move_as_the_opening_relaxed_A": 0.11}, "free_atom_moment_muB": {"r²SCAN+rVV10": 4.0, "HSE06+rVV10": 4.0, "rev-vdW-DF2": 2.0, "RPBE": 2.0}, "outcome": "A trap lies on the path, out of which the atom has to climb about 3.0 eV in r²SCAN+rVV10, more than the barrier from above. In r²SCAN+rVV10 the cell's moment is 0 μB at the upper landing and 2 at the top, so the barrier assumes that the spin changes freely on the way. In r²SCAN+rVV10 the opening holds the atom 5.6 eV more tightly than the perfect sheet does, so getting away costs more than passing. In its deepest minimum the guest has opened a bond of the sheet, and pushed one O 1.7 Å from its site. That minimum still counts, as each atom keeps at least half of its bonds.", "energies": {"barrier_from_above_eV": {"r²SCAN+rVV10": 2.62, "HSE06+rVV10": 2.71, "rev-vdW-DF2": 2.64, "RPBE": 2.9}, "binding_energy_eV": {"r²SCAN+rVV10": 7.47, "HSE06+rVV10": 7.57, "rev-vdW-DF2": 7.69, "RPBE": 6.7}, "top_over_the_free_atom_eV": {"r²SCAN+rVV10": -4.49, "HSE06+rVV10": -4.51, "rev-vdW-DF2": -4.69, "RPBE": -3.52}, "top_over_the_deepest_minimum_eV": {"r²SCAN+rVV10": 2.98, "HSE06+rVV10": 3.06, "rev-vdW-DF2": 3.0, "RPBE": 3.18}, "deepest_minimum_over_the_solid_metal_eV": {"r²SCAN+rVV10": -1.51}, "top_over_the_solid_metal_eV": {"r²SCAN+rVV10": 1.47}, "deepest_minimum_over_an_adatom_on_the_perfect_sheet_eV": {"r²SCAN+rVV10": -5.61, "HSE06+rVV10": -5.56, "rev-vdW-DF2": -5.54, "RPBE": -5.31}, "top_over_an_adatom_on_the_perfect_sheet_eV": {"r²SCAN+rVV10": -2.63, "HSE06+rVV10": -2.51, "rev-vdW-DF2": -2.54, "RPBE": -2.13}}, "agreement": {"barrier_from_above": "The 4 functionals span 0.28 eV (11% of r²SCAN+rVV10's value), and agree on the sign.", "binding_energy": "The 4 functionals span 0.99 eV (13% of r²SCAN+rVV10's value), and agree on the sign.", "top_over_the_free_atom": "The 4 functionals span 1.17 eV (26% of r²SCAN+rVV10's value), and agree on the sign."}, "landing_from_above": {"height_A": 0.37, "nearest_neighbours_A": {"O": [1.99, 2.58], "N": [2.08, 2.14], "C": [2.29, 2.36, 2.48]}, "guest_hirshfeld_moment_muB": 0.0, "guest_bader_charge_e": 2.28, "sheet_bonds_opened": ["C–O from 1.37 to 2.63 Å"], "largest_move_of_a_sheet_atom_A": 1.75, "cell_moment_muB": {"r²SCAN+rVV10": 0.0, "HSE06+rVV10": 0.0, "rev-vdW-DF2": 0.0, "RPBE": 0.0}, "work_function_of_the_upper_face_eV": 3.85}, "deepest_minimum": {"height_A": -0.34, "nearest_neighbours_A": {"O": [1.97, 2.55], "N": [2.1, 2.16], "C": [2.14, 2.5, 2.6]}, "guest_hirshfeld_moment_muB": 0.0, "guest_bader_charge_e": 2.23, "sheet_bonds_opened": ["C–O from 1.37 to 2.67 Å"], "largest_move_of_a_sheet_atom_A": 1.68, "cell_moment_muB": {"r²SCAN+rVV10": 0.0, "HSE06+rVV10": 0.0, "rev-vdW-DF2": 0.0, "RPBE": 0.0}, "work_function_of_the_upper_face_eV": 4.04}, "top_of_the_path": {"height_A": -0.8, "nearest_neighbours_A": {"O": [2.03, 2.2], "N": [2.08, 2.13], "C": [2.56, 2.58]}, "guest_hirshfeld_moment_muB": 1.1, "guest_bader_charge_e": 1.83, "largest_move_of_a_sheet_atom_A": 0.86, "cell_moment_muB": {"r²SCAN+rVV10": 2.0, "HSE06+rVV10": 2.0, "rev-vdW-DF2": 1.93, "RPBE": 1.98}, "about_the_moments": "On the finer k-mesh r²SCAN+rVV10 gives the cell 1.69 μB, so these moments, and the splitting of any levels, come partly from the coarser one.", "work_function_of_the_upper_face_eV": 3.79, "energy_of_bending_the_sheet_alone_eV": 2.22}, "path": {"about": "From above to below, in r²SCAN+rVV10, without the finer mesh. Energies count from the landing from above, and the images' include the smearing's entropy.", "steps": [{"minimum_eV": 0.0, "height_A": 0.37, "nearest_neighbours_A": {"O": [1.99, 2.58], "N": [2.08, 2.14], "C": [2.29, 2.36, 2.48]}}, {"hop": "climbed", "top_eV": 2.07, "images_height_A": [0.37, 0.6, 0.83, 1.05, 1.11], "images_eV": [0.0, 0.14, 1.93, 2.06, 2.04], "images_cell_moment_muB": [0.0, 0.0, 2.0, 1.9, 2.0]}, {"minimum_eV": 2.04, "height_A": 1.11, "nearest_neighbours_A": {"N": [2.15, 2.15], "O": [2.17, 2.17]}}, {"hop": "climbed", "top_eV": 2.1, "images_height_A": [1.11, 0.91, 0.81, -0.06, -0.34], "images_eV": [2.04, 1.98, 2.1, -0.14, -0.36], "images_cell_moment_muB": [2.0, 1.9, 1.0, 0.0, 0.0], "its_dips_relaxed": [{"minimum_eV": 0.0, "height_A": 0.38, "nearest_neighbours_A": {"O": [1.99, 2.58], "N": [2.08, 2.14], "C": [2.29, 2.36, 2.48]}}]}, {"minimum_eV": -0.36, "height_A": -0.34, "nearest_neighbours_A": {"O": [1.97, 2.55], "N": [2.1, 2.16], "C": [2.14, 2.5, 2.6]}}, {"hop": "climbed", "top_eV": 2.67, "images_height_A": [-0.34, -0.4, -0.63, -0.8, -1.11], "images_eV": [-0.36, -0.32, 0.51, 2.67, 2.04], "images_cell_moment_muB": [0.0, 0.0, 0.0, 2.0, 2.0]}, {"minimum_eV": 2.04, "height_A": -1.11, "nearest_neighbours_A": {"N": [2.15, 2.15], "O": [2.17, 2.17]}}, {"hop": "a copy of another by symmetry", "top_eV": 2.07, "images_height_A": [-1.11, -1.05, -0.83, -0.6, -0.37], "images_eV": [2.04, 2.06, 1.93, 0.14, 0.0], "images_cell_moment_muB": [2.0, 1.9, 2.0, 0.0, 0.0]}, {"minimum_eV": 0.0, "height_A": -0.37, "nearest_neighbours_A": {"O": [1.99, 2.58], "N": [2.08, 2.14], "C": [2.29, 2.36, 2.48]}}], "crosses_this_far_from_the_axis_A": 0.6, "higher_paths_tops_eV": [2.94]}, "structures": {"about": "Cartesian positions in Å, from r²SCAN+rVV10, of the guest and of 24 of the sheet's atoms about its way.", "cell": [[14.728, 0.0, 0.0], [-7.364, 12.755, 0.0], [0.0, 0.0, 14.0]], "empty": ["C -1.78 2.49 0.00", "O -0.57 1.84 0.00", "C -1.82 3.90 0.00", "C 1.82 -3.90 0.00", "O 0.57 -1.84 0.00", "C 1.78 -2.49 0.00", "N 1.84 0.41 0.00", "C 2.99 -0.27 0.00", "C 0.62 2.51 0.00", "C 1.84 1.75 0.00", "C -0.61 4.62 0.00", "C 0.63 3.90 0.00", "C 2.97 -1.73 0.00", "C 4.28 0.38 0.00", "C 3.06 2.50 0.00", "C 4.29 1.79 0.00", "C -4.28 -0.38 0.00", "C -3.06 -2.50 0.00", "C -2.99 0.27 0.00", "N -1.84 -0.41 0.00", "C -2.97 1.73 0.00", "C -0.63 -3.90 0.00", "C -1.84 -1.75 0.00", "C -0.62 -2.51 0.00"], "landing_from_above": ["Zr -0.17 0.72 -0.05", "C -1.79 2.40 0.25", "O -0.10 1.85 -1.69", "C -1.81 3.80 0.01", "C 1.80 -3.87 0.05", "O 0.53 -1.76 0.07", "C 1.78 -2.47 0.01", "N 1.92 0.47 -0.46", "C 3.05 -0.29 -0.20", "C 0.83 2.55 -0.98", "C 1.99 1.84 -0.57", "C -0.60 4.56 -0.27", "C 0.65 3.91 -0.53", "C 2.98 -1.72 -0.07", "C 4.29 0.37 -0.07", "C 3.14 2.54 -0.21", "C 4.32 1.80 -0.04", "C -4.33 -0.38 0.27", "C -3.11 -2.50 0.18", "C -3.11 0.31 0.29", "N -1.91 -0.40 0.19", "C -3.05 1.74 0.31", "C -0.64 -3.90 0.12", "C -1.88 -1.79 0.18", "C -0.68 -2.50 0.13"], "deepest_minimum": ["Zr -0.08 0.66 -0.51", "C -1.91 2.49 -0.71", "O -1.02 1.99 -1.62", "C -1.83 3.87 -0.31", "C 1.82 -3.87 -0.04", "O 0.56 -1.78 -0.13", "C 1.81 -2.47 -0.04", "N 1.93 0.44 0.23", "C 3.07 -0.30 0.17", "C 0.70 2.44 0.38", "C 1.95 1.82 0.36", "C -0.59 4.56 -0.09", "C 0.63 3.85 0.18", "C 3.01 -1.73 0.05", "C 4.32 0.37 0.20", "C 3.16 2.52 0.29", "C 4.35 1.79 0.24", "C -4.30 -0.37 -0.11", "C -3.08 -2.50 -0.02", "C -3.08 0.31 -0.24", "N -1.87 -0.38 -0.16", "C -3.08 1.73 -0.39", "C -0.62 -3.90 -0.01", "C -1.85 -1.77 -0.08", "C -0.65 -2.50 -0.06"], "top_of_the_path": ["Zr 0.10 0.18 -0.98", "C -1.90 2.56 -0.37", "O -0.74 2.03 -0.83", "C -1.86 3.94 -0.18", "C 1.82 -3.90 0.00", "O 0.56 -1.85 -0.28", "C 1.83 -2.51 -0.06", "N 1.91 0.39 0.01", "C 3.08 -0.32 0.04", "C 0.69 2.51 -0.09", "C 1.88 1.77 0.00", "C -0.61 4.62 -0.15", "C 0.63 3.92 -0.10", "C 3.02 -1.75 0.01", "C 4.31 0.35 0.09", "C 3.10 2.50 0.06", "C 4.32 1.78 0.10", "C -4.27 -0.37 -0.06", "C -3.07 -2.51 -0.01", "C -3.03 0.31 -0.20", "N -1.84 -0.42 -0.33", "C -3.03 1.74 -0.20", "C -0.63 -3.93 0.01", "C -1.85 -1.80 -0.12", "C -0.67 -2.55 -0.08"]}, "run_times": ["relaxation with r²SCAN+rVV10 in our DFT code (2 atoms): 4 s on 8 vCPUs (AMD EPYC).", "starting structures, relaxed by the learned potential PET-MAD-S 1.6 (70 atoms): 54 s on 4 vCPUs (AMD EPYC).", "r²SCAN+rVV10 relaxations in our DFT code, with searches for lower electronic states, 12 runs (70 to 71 atoms): 152 to 953 s each on 16 vCPUs (AMD EPYC, Intel Xeon).", "a search for resting places and paths, by the learned potential PET-MAD-S 1.6 (71 atoms): 610 s on 8 vCPUs (AMD EPYC).", "r²SCAN+rVV10 climbing elastic band in our DFT code, with a search for lower electronic states at its top, 5 runs (71 atoms): 680 to 2,388 s each on 16 vCPUs (AMD EPYC, Intel Xeon).", "single points in our DFT code, with searches for lower electronic states, by r²SCAN+rVV10, rev-vdW-DF2, RPBE, 5 runs (1 to 71 atoms): 183 to 1,500 s each on 16 vCPUs (AMD EPYC, Intel Xeon).", "HSE06+rVV10 single point in our DFT code, started from r²SCAN+rVV10's, with searches for lower electronic states, 3 runs (71 atoms): 43 to 53 s each on one H100.", "single points in our DFT code, with searches for lower electronic states, by r²SCAN+rVV10 (70 atoms): 444 s on 16 vCPUs (Intel Xeon).", "HSE06+rVV10 single point in our DFT code, started from r²SCAN+rVV10's, with searches for lower electronic states, 2 runs (1 to 70 atoms): 20 to 43 s each on one H200.", "r²SCAN+rVV10 single points of the free atom in our DFT code, from 2 starts of its spin, with searches for lower electronic states (1 atoms): 683 s on 8 vCPUs (Intel Xeon).", "rev-vdW-DF2 single points of the free atom in our DFT code, from 2 starts of its spin, with searches for lower electronic states (1 atoms): 201 s on 8 vCPUs (AMD EPYC).", "RPBE single points of the free atom in our DFT code, from 2 starts of its spin, with searches for lower electronic states (1 atoms): 250 s on 8 vCPUs (Intel Xeon).", "HSE06+rVV10 single points of the free atom in our DFT code, from 2 starts of its spin, with searches for lower electronic states (1 atoms): 509 s on 8 vCPUs (AMD EPYC).", "r²SCAN+rVV10 relaxation of the solid metal in our DFT code (2 atoms): 24 s on 8 vCPUs (AMD EPYC)."]}